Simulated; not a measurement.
{"formula": "CsRb3Mg2Pb2", "space_group": "Pm", "property": "Bader charges", "method": {"name": "r²SCAN, with Bader's analysis of the density", "program": "our DFT code", "known_error": "In our tests on over 100 crystals, our DFT code's and VASP's mean charges of an element differed by 0.01 e in the median, and by about 0.3 e at most, in perchlorates, where our DFT code's match a calculation with all the electrons."}, "notes": ["A Bader charge is not an oxidation state: in a salt it's usually smaller, and in an alloy it also counts how the atoms share the space.", "Our own script averages the atoms' charges, and gives any maximum of the density on a bond between two like atoms of a non-metal or metalloid to those atoms.", "The values leave out spin–orbit coupling.", "The remaining notes are on the crystal's structure and ground state.", "The ground state's two gaps alone don't show whether spin–orbit coupling has inverted the bands.", "Without spin–orbit coupling, the gap in r²SCAN of a compound of Pb, Bi or Po can be far wider than the real one, as it is in PbTe and Bi₂Te₃."], "structure": {"cell": {"a": 7.346, "b": 6.807, "c": 7.539, "beta": 104.95}, "sites": [["Cs", "1a", 0, 0, 0], ["Rb", "1a", 0.3431, 0, 0.6662], ["Rb", "1b", 0.0752, 0.5, 0.3847], ["Rb", "1b", 0.7312, 0.5, 0.7202], ["Mg", "2c", 0.5408, 0.25, 0.1947], ["Pb", "1a", 0.7812, 0, 0.4529], ["Pb", "1b", 0.2948, 0.5, 0.9408]], "relaxed_in": "r²SCAN", "starting_structure": "a calculated one from the Open Quantum Materials Database"}, "values": {"mean_charges_e": {"Cs": 0.63, "Rb": 0.69, "Mg": 0.98, "Pb": -2.33}, "mean_basin_volumes_Å3": {"Cs": 46.2, "Rb": 36.1, "Mg": 22.9, "Pb": 81.8}}, "ground_state": {"method": "r²SCAN", "program": "our DFT code", "energy_above_hull_meV_per_atom": 3, "magnetic_order": "none"}, "run_times": {"this_property": ["Our DFT code, r²SCAN single point with Bader charges (8 atoms, 120 k-points): 49 s on 4 vCPUs (Intel Xeon)."]}}